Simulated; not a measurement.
{"formula": "YNi11Si", "space_group": "C2/m", "property": "electric field gradients and quadrupole couplings", "method": {"name": "r²SCAN", "program": "our DFT code", "known_error": "In our tests on 74 crystals, none a known magnet or with a U, 83 quadrupole couplings lay typically 10% from the measured ones, but small ones can be far off, and in four salts with nearly degenerate d orbitals Fe's Mössbauer splittings were mostly 1.6 to 3 times too large."}, "notes": ["The gradients are for atoms at rest. Vzz is the tensor's principal value of largest size. A coupling is the size of eQVzz/h, for the isotope's tabulated quadrupole moment Q (Stone, IAEA, INDC(NDS)-0833, 2021). A site's number counts its element's sites in the structure's order.", "The gradient at Ni1, Ni2, Ni3 and Ni4 is less sure than the known error says. In our repeats of gradients over 0.3 × 10²¹ V/m² that passed our other checks, our DFT code's and VASP's sizes differed by over a quarter at 17 of 48 sites of Ni and 12 of 44 of Ir, against 4% of all others.", "The gradients are those of the magnetic state, whose order, uneven filling of the orbitals or slight distortion can give a site a gradient or an asymmetry that the structure's symmetry forbids. Where it makes a site's atoms differ, the largest is given. An NQR line leaves out the hyperfine field of that order, which would split it.", "The remaining notes are on the crystal's structure and ground state.", "r²SCAN can give a metal moments that are too large, or that the real one lacks, and can choose the wrong order."], "caution": "Some of these results are doubtful; see the notes after them.", "values": {"sites": {"Y": {"Vzz_1e21_V_per_m2": 0.7, "asymmetry": 0.62}, "Ni1": {"Vzz_1e21_V_per_m2": 2.21, "asymmetry": 0.43, "Vzz_axis": "at 33° to its shortest bond (to Si)", "isotope": "61Ni", "quadrupole_coupling_size_MHz": 8.66, "highest_NQR_line_MHz": 4.46}, "Ni2": {"Vzz_1e21_V_per_m2": -2.11, "asymmetry": 0.23, "Vzz_axis": "at 52° to its shortest bond (to Ni)", "isotope": "61Ni", "quadrupole_coupling_size_MHz": 8.25, "highest_NQR_line_MHz": 4.16}, "Ni3": {"Vzz_1e21_V_per_m2": -1.18, "asymmetry": 0.55, "Vzz_axis": "at 42° to its shortest bond (to Si)", "isotope": "61Ni", "quadrupole_coupling_size_MHz": 4.62, "highest_NQR_line_MHz": 2.42}, "Ni4": {"Vzz_1e21_V_per_m2": -2.22, "asymmetry": 0.64, "Vzz_axis": "towards a neighbouring Ni", "isotope": "61Ni", "quadrupole_coupling_size_MHz": 8.68, "highest_NQR_line_MHz": 4.63}, "Si": {"Vzz_1e21_V_per_m2": -3.5, "asymmetry": 0.18}}}, "structure": {"cell": {"a": 4.619, "b": 11.499, "c": 6.156, "beta": 110.16}, "sites": [["Y", "2a", 0, 0, 0], ["Ni", "2c", 0, 0, 0.5], ["Ni", "4e", 0.25, 0.25, 0], ["Ni", "8j", 0.1029, 0.3877, 0.2289], ["Ni", "8j", 0.1661, 0.178, 0.3536], ["Si", "2d", 0, 0.5, 0.5]], "relaxed_in": "r²SCAN", "starting_structure": "a calculated one from the Alexandria database"}, "ground_state": {"method": "r²SCAN", "program": "our DFT code", "energy_above_hull_meV_per_atom": 42, "magnetic_order": "ferromagnetic"}, "notes_on_the_results": {"notes": ["By Löwdin's projections, Ni1's d orbitals hold 8.87 electrons, and dxy + dx²−y² − (dxz + dyz)/2 − dz² is 0.00, with z along the axis of Vzz; Ni2's d orbitals hold 8.79 electrons, and dxy + dx²−y² − (dxz + dyz)/2 − dz² is −0.01, with z along the axis of Vzz; Ni4's d orbitals hold 8.83 electrons, and dxy + dx²−y² − (dxz + dyz)/2 − dz² is 0.00, with z along the axis of Vzz. These counts move charge from anions to cations, so they compare only between sites with like neighbours, and to about 0.03 electron. A positive imbalance makes Vzz more positive, but uneven p orbitals, which aren't counted, often outweigh it.", "At Y and Si, a coarser mesh of k-points may change the gradient by up to a quarter, or by 0.04 × 10²¹ V/m² where it is small."]}, "run_times": {"this_property": ["Our DFT code, r²SCAN single point with electric field gradients, 2 runs (13 atoms, spin-polarised): 1.9 min (640 k-points) and 3.7 min (1,323 k-points) on 16 vCPUs (AMD EPYC).", "Our DFT code, r²SCAN single point (13 atoms, 640 k-points, spin-polarised): 2.3 min on 16 vCPUs (AMD EPYC).", "Together these used 2.1 vCPU-hours."]}}